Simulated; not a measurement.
{"formula": "BeICl", "space_group": "C2/m", "property": "effective masses", "method": {"name": "r²SCAN+rVV10 without spin–orbit coupling or phonons, as the bare bands' conductivity masses, averaged over each edge's carriers at 300 K", "program": "The DFT code and BoltzTraP2 26.3.1", "known_error": "We have no test on bands as narrow as its holes', whose masses depend strongly on the functional, and whose real carriers often hop as small polarons, while in our tests the electrons' masses of 12 semiconductors were 8% off HSE06's."}, "notes": ["A carrier's mass is the harmonic mean over directions.", "The distance to the next band is the least at one k-point, among the states within 0.1 eV of the edge.", "Spin–orbit coupling on its heavy atoms can change the masses markedly.", "Coordinates of k are in the reciprocal axes of the conventional cell.", "The remaining notes are on the crystal's structure and ground state.", "The gap of a halide in r²SCAN+rVV10 is typically 25 to 35% too narrow, by our tests."], "values": {"electron_mass_mₑ": 0.95, "electron_masses_by_direction_mₑ": {"at 12° from the normal to the ab plane": 0.7, "along b": 0.73, "at 12° from a": 2.8}, "electron_density_of_states_mass_mₑ": 1.9, "effective_density_of_conduction_states_at_300_K_per_cm3": 6.6e+19, "conduction_bottom_at": "near k = (0.94, 0.26, 0.02)", "distance_to_the_next_conduction_band_eV": 0.18, "hole_mass_mₑ": 5.2, "hole_masses_by_direction_mₑ": {"along b": 4.0, "at 22° from [10−1]": 5.0, "at 25° from [101]": 7.6}, "hole_density_of_states_mass_mₑ": 8.4, "effective_density_of_valence_states_at_300_K_per_cm3": 6.2e+20, "valence_top_at": "near k = (0.5, 0, −0.55)", "distance_to_the_next_valence_band_eV": 0.21}, "structure": {"cell": {"a": 12.63, "b": 5.668, "c": 5.299, "beta": 114.78}, "sites": [["Be", "4g", 0, 0.2302, 0], ["I", "4i", 0.3726, 0, 0.6492], ["Cl", "4i", 0.0897, 0, 0.8705]], "relaxed_in": "r²SCAN+rVV10", "starting_structure": "a calculated one from the Open Quantum Materials Database"}, "ground_state": {"method": "r²SCAN+rVV10", "program": "dft", "energy_above_hull_meV_per_atom": 30, "magnetic_order": "none"}, "run_times": {"this_property": ["r²SCAN+rVV10 single point with band energies, 2 runs (6 atoms, 48 k-points): 14 s (bands at 2 k-points) and 29 s (bands at 95 k-points) on 4 vCPUs (Intel Xeon).", "r²SCAN+rVV10 single point with band energies, 4 runs (6 atoms, 48 k-points): from 4 s (bands at 260 k-points) to 12 s (bands at 320 k-points) on 16 vCPUs, summing to 29 s.", "BoltzTraP2, band interpolation and Boltzmann transport (6 atoms, 4 bands, 612 irreducible k-points): 8 s on 4 vCPUs (AMD EPYC).", "Together these used 11 vCPU-minutes."]}}